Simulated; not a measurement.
{"formula": "Na3MgHP2O8", "space_group": "P-1", "property": "Seebeck coefficient against doping and temperature", "of": {"carriers": "holes"}, "method": {"name": "Boltzmann equation at a constant relaxation time, on r²SCAN's bands with spin–orbit coupling", "program": "The DFT code and BoltzTraP2 26.3.1", "known_error": "In our only tests with gaps over 1 eV in r²SCAN, on three oxides and TiCoSb, whose gaps reach 2.2 eV, it fell short of all 14 measured coefficients, typically by a third."}, "notes": ["BoltzTraP2 interpolated the bands from 303 k-points that symmetry leaves distinct, and misses further points near the edges by about 1 meV.", "Each mass is that of one parabolic band with as many holes and the same conductivity or Seebeck coefficient.", "While one sign of carrier conducts, the coefficient depends on how the relaxation time changes with energy, and not on its length. The second set of values has scattering in proportion to the density of states, which in doped crystals missed measurements by more, nearly always falling short, and sometimes had the wrong sign.", "Doping only moves the Fermi level in the static crystal's bands, which is crude at 10²¹ per cm³. Phonon drag and polarons are left out, and whether the crystal can be so doped or so heated isn't calculated.", "The remaining notes are on the crystal's structure and ground state.", "The gap in r²SCAN is typically 20 to 30% too narrow, by our tests."], "caution": "Some of these results are doubtful; see the notes after them.", "values": {"net_doping_per_cm3": [1e+18, 1e+19, 1e+20, 1e+21], "seebeck_coefficient_microvolt_per_K": {"300 K": [704, 506, 310, 128], "600 K": [778, 580, 382, 188], "900 K": [819, 621, 423, 226]}, "seebeck_coefficient_with_scattering_by_density_of_states_microvolt_per_K": {"300 K": [653, 455, 262, 97], "600 K": [736, 537, 340, 148], "900 K": [776, 578, 380, 183]}, "seebeck_coefficient_by_axis_microvolt_per_K": {"best conducting": {"300 K": [702, 504, 308, 127], "600 K": [776, 577, 379, 185], "900 K": [813, 615, 417, 220]}, "second": {"300 K": [709, 511, 315, 130], "600 K": [777, 579, 381, 184], "900 K": [816, 617, 419, 222]}, "third": {"300 K": [685, 487, 292, 136], "600 K": [845, 647, 452, 276], "900 K": [922, 724, 526, 332]}}, "conductivity_over_relaxation_time_1e18_per_ohm_m_s": {"300 K": [0.0091, 0.091, 0.91, 8.8], "600 K": [0.0079, 0.079, 0.79, 7.5], "900 K": [0.0063, 0.063, 0.62, 5.8]}, "conductivity_over_relaxation_time_by_axis_1e18_per_ohm_m_s": {"best conducting": {"300 K": [0.018, 0.18, 1.8, 17], "600 K": [0.015, 0.15, 1.5, 14], "900 K": [0.012, 0.12, 1.2, 11]}, "second": {"300 K": [0.0089, 0.089, 0.89, 8.9], "600 K": [0.0079, 0.079, 0.78, 7.4], "900 K": [0.0061, 0.061, 0.61, 5.7]}, "third": {"300 K": [0.00076, 0.0076, 0.073, 0.6], "600 K": [0.00076, 0.0076, 0.076, 0.77], "900 K": [0.00091, 0.0091, 0.092, 0.94]}}, "fermi_level_below_the_valence_band_top_eV": {"300 K": [-0.15, -0.09, -0.03, 0.06], "600 K": [-0.35, -0.23, -0.11, 0.03], "900 K": [-0.58, -0.4, -0.22, -0.03]}, "conductivity_mass_in_electron_masses": {"300 K": [3.1, 3.1, 3.1, 3.2], "600 K": [3.6, 3.6, 3.6, 3.8], "900 K": [4.5, 4.5, 4.5, 4.8]}, "seebeck_mass_in_electron_masses": {"300 K": [5.1, 5.1, 5.1, 4.9], "600 K": [4.5, 4.5, 4.5, 4.3], "900 K": [4.2, 4.2, 4.1, 4.0]}, "highest_power_factor_over_relaxation_time_1e10_W_per_m_K2_s": {"300 K": 15, "600 K": 26, "900 K": 30}, "doping_at_that_power_factor_per_cm3": {"300 K": 7e+20, "600 K": 1e+21, "900 K": 1e+21}, "seebeck_coefficient_at_that_power_factor_microvolt_per_K": {"300 K": 153, "600 K": 188, "900 K": 226}, "gap_of_these_bands_eV": 5.84}, "structure": {"cell": {"a": 5.148, "b": 5.196, "c": 6.806, "alpha": 90.42, "beta": 91.74, "gamma": 117.17}, "sites": [["Na", "1a", 0, 0, 0], ["Na", "2i", 0.3375, 0.7029, 0.713], ["Mg", "1b", 0, 0, 0.5], ["H", "1c", 0, 0.5, 0], ["P", "2i", 0.3384, 0.6451, 0.2568], ["O", "2i", 0.2114, 0.3177, 0.2887], ["O", "2i", 0.2146, 0.783, 0.4006], ["O", "2i", 0.2414, 0.6863, 0.0428], ["O", "2i", 0.3269, 0.2078, 0.7275]], "relaxed_in": "r²SCAN", "starting_structure": "a measured one from the Crystallography Open Database"}, "ground_state": {"method": "r²SCAN", "program": "dft", "energy_above_hull_meV_per_atom": 0, "magnetic_order": "none"}, "notes_on_the_results": {"notes": ["The bands have a gap of 5.84 eV, against a gap of 5.84 eV without spin–orbit coupling.", "Within 0.3 eV of their top, the valence bands have maxima at Γ (one valley), at the zone-boundary point k = (0, 0, 0.5) (one valley, 0.04 eV lower) and at the zone-boundary point k = (0, 0, 0.5) (one valley, 0.26 eV lower). Here k is in the reciprocal axes of the conventional cell. Valleys with a barrier of under 15 meV between them count as one.", "The values without an axis are for grains of all orientations side by side. In so low a symmetry the axes are the conductivity's principal ones, which are found anew at each doping and temperature. It can conduct under 5% as well along the third as it does at best, so the coefficient there is of little use.", "The highest power factor is sought among the dopings of 10¹⁷ to 10²¹ per cm³ that give the coefficient the carriers' own sign, and leave the Fermi level within 0.5 eV of the gap. At 600 and 900 K it is still rising at one of those limits."]}, "run_times": {"this_property": ["r²SCAN+SOC single point with band energies, 3 runs (15 atoms, 75 k-points): from 17 s (bands at 53 k-points) to 29 s (bands at 159 k-points) on 16 vCPUs (AMD EPYC), summing to 71 s.", "BoltzTraP2, band interpolation and Boltzmann transport (15 atoms, 7 bands, 303 irreducible k-points): 9 s on 4 vCPUs (AMD EPYC).", "BoltzTraP2, band interpolation and search for valleys (15 atoms, 7 bands, 303 irreducible k-points): 5 s on 4 vCPUs (AMD EPYC).", "Together these used 20 vCPU-minutes."]}}